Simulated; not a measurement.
{"material": "monolayer GeSe on WSi₂(110)", "family": "contacts to monolayer semiconductors", "design": {"channel": "GeSe", "contact": "WSi2", "face": null}, "system": "monolayer GeSe on WSi₂(110)", "channel": "GeSe", "contact": "WSi₂", "contact_structure": "C11b", "contact_face": "(110)", "method": "One unstrained sheet on a slab of the contact, relaxed in r²SCAN+rVV10 by our DFT code, with 0.1 eV of Gaussian smearing, from a structure that the learned potential PET-MAD had chosen and relaxed. The free sheet's HSE06 band edges, with spin–orbit shifts from r²SCAN in VASP, are placed by the electrostatic potential at the sheet's innermost atoms. The values are the cells' weighted mean.", "check_against_measurements": {"summary": "Against published spectra of 18 monolayers on clean conductors (such as those of Bruix et al.), hole barriers were 0.20 eV off (root mean square, and 0.64 at worst), and the change from one channel to another 0.13 eV off, while three monolayer transistors' electron barriers (Xing et al. and Liu et al.) were 0.16 to 0.63 eV under the calculated ones. The change from one contact to another is much less sure: in those spectra it was 0.23 eV off, no better than predicting no change (0.20), and in devices, mostly of thicker flakes that were calculated as one sheet, it was 0.34 eV off against 0.42, a gain that rests on one laboratory's series, with only 5 of 14 large calculated changes measured at half their size or more. One more measured contact gave no result, as its relaxation didn't settle. A later comparison, with one spectrum each of MoSSe, WSSe, PtTe₂, phosphorene, arsenene and PbI₂ (such as that of Sakano et al.), was worse: their hole barriers were 0.38 eV off (0.73 for phosphorene), and a change of channel 0.41 eV, against 0.73 for predicting none. Beyond those, only the dichalcogenides of Mo and W, PtSe₂, InSe and GaSe were compared. The other properties, the metallic compounds and most of the other contacts weren't.", "properties": {"electron barrier": {"bar": "missed, with an error of 0.23 eV in a change of contact in spectra, against 0.20 for predicting no change, though it met the bar in devices and, over all the spectra, for a change of channel", "least_change_taken_as_resolved": "0.45 eV"}, "hole barrier": {"bar": "missed, with an error of 0.23 eV in a change of contact in spectra, against 0.20 for predicting no change, though it met the bar in devices and, over all the spectra, for a change of channel", "least_change_taken_as_resolved": "0.45 eV"}}, "failed": {"a barrier's change between two contacts, against spectra": "an error in a change of 0.23 eV, against a bar of 0.40 and 0.20 for predicting no change, though it beat that against devices"}}, "limits": "This is an ideal, clean and static contact to an undoped sheet, unlike a metal that is evaporated straight onto one. The free sheet's edges are moved rigidly, which leaves out the contact's screening of the gap and the mixing of their states. Barriers read from transistors can be far lower. Only pure Fe, Co and Ni have spin, and no charge density wave is looked for, though a contact's free top layer can relax into one. The sheet can shift one thin slab's work function by up to about 0.3 eV.", "caution": "Some of these results are doubtful; see the notes after them.", "definitions": "The electron barrier is the sheet's conduction edge less the Fermi level, and the hole barrier the Fermi level less its valence edge. The spacing is between the two facing planes of atoms. The work of separation parts the two without letting either relax.", "free_sheet": {"structure": "puckered", "lattice_A": [3.768, 4.628], "ionisation_energy_eV": 5.114, "electron_affinity_eV": 3.244}, "values": {"electron_barrier_eV": 0.725, "hole_barrier_eV": 1.145, "work_function_of_slab_underside_eV": 4.289, "vacuum_level_change_on_adding_sheet_eV": -0.128, "rigid_work_of_separation_J_per_m2": 1.541, "spacing_between_outer_planes_A": 2.671}, "cells": [{"contact_thickness": "4 planes", "contact_strains": [0.0208, -0.0333], "area_A2": 34.88, "weight": 0.5, "values": {"electron_barrier_eV": 0.736, "hole_barrier_eV": 1.135, "work_function_of_slab_underside_eV": 4.304, "vacuum_level_change_on_adding_sheet_eV": -0.133, "rigid_work_of_separation_J_per_m2": 1.514, "spacing_between_outer_planes_A": 2.674}, "largest_force_eV_per_A": 0.028, "structure_from_learned_potential": {"cell_A": [[0.0, 4.628, 0.0], [-7.537, 0.0, 0.0], [0.0, 0.0, 26.41]], "symbols": ["Ge", "Ge", "Se", "Se", "Ge", "Ge", "Se", "Se", "W", "W", "Si", "Si", "Si", "Si", "W", "W", "Si", "Si", "Si", "Si", "W", "W", "Si", "Si", "Si", "Si", "W", "W", "Si", "Si", "Si", "Si"], "positions_A": [[-8.125, 4.005, 16.238], [-6.567, 6.426, 19.41], [-8.418, 4.804, 18.683], [-6.348, 7.046, 16.991], [-4.682, 4.308, 16.631], [-2.724, 6.501, 19.034], [-4.578, 4.815, 19.238], [-2.838, 7.201, 16.438], [-0.026, -0.024, 13.838], [-3.727, 2.335, 13.852], [-5.005, 0.025, 13.97], [-1.193, 2.277, 13.836], [-2.541, 4.656, 13.82], [-6.282, 2.285, 13.906], [-7.537, 2.314, 11.583], [-3.768, 0.0, 11.583], [-5.014, 2.314, 11.612], [-1.245, 0.0, 11.612], [-2.523, 2.314, 11.612], [-6.291, 0.0, 11.612], [0.0, 0.0, 9.363], [-3.768, 2.314, 9.363], [-5.014, 4.628, 9.303], [-1.245, 2.314, 9.303], [-2.523, 0.0, 9.303], [-6.291, 2.314, 9.303], [0.0, 2.314, 7.146], [-3.768, 0.0, 7.146], [-5.014, 2.314, 7.0], [-1.245, 0.0, 7.0], [-2.523, 2.314, 7.0], [-6.291, 0.0, 7.0]]}, "structure_after_dft": {"cell_A": [[0.0, 4.628, 0.0], [-7.537, 0.0, 0.0], [0.0, 0.0, 26.41]], "symbols": ["Ge", "Ge", "Se", "Se", "Ge", "Ge", "Se", "Se", "W", "W", "Si", "Si", "Si", "Si", "W", "W", "Si", "Si", "Si", "Si", "W", "W", "Si", "Si", "Si", "Si", "W", "W", "Si", "Si", "Si", "Si"], "positions_A": [[-8.08, 4.04, 16.251], [-6.538, 6.424, 19.397], [-8.409, 4.778, 18.715], [-6.364, 6.991, 16.962], [-4.688, 4.211, 16.604], [-2.713, 6.498, 19.015], [-4.579, 4.81, 19.203], [-2.798, 7.17, 16.415], [-0.021, -0.031, 13.824], [-3.727, 2.332, 13.841], [-4.99, 0.026, 14.058], [-1.198, 2.278, 13.84], [-2.546, 4.651, 13.818], [-6.29, 2.274, 13.922], [-7.537, 2.314, 11.589], [-3.768, 0.0, 11.589], [-5.014, 2.314, 11.613], [-1.245, 0.0, 11.613], [-2.523, 2.314, 11.613], [-6.291, 0.0, 11.613], [0.0, 0.0, 9.341], [-3.768, 2.314, 9.341], [-5.014, 4.628, 9.313], [-1.245, 2.314, 9.313], [-2.523, 0.0, 9.313], [-6.291, 2.314, 9.313], [0.0, 2.314, 7.15], [-3.768, 0.0, 7.15], [-5.014, 2.314, 7.014], [-1.245, 0.0, 7.014], [-2.523, 2.314, 7.014], [-6.291, 0.0, 7.014]]}}, {"contact_thickness": "5 planes", "contact_strains": [0.0208, -0.0333], "area_A2": 34.88, "weight": 0.5, "values": {"electron_barrier_eV": 0.715, "hole_barrier_eV": 1.155, "work_function_of_slab_underside_eV": 4.273, "vacuum_level_change_on_adding_sheet_eV": -0.123, "rigid_work_of_separation_J_per_m2": 1.569, "spacing_between_outer_planes_A": 2.668}, "largest_force_eV_per_A": 0.024, "structure_from_learned_potential": {"cell_A": [[0.0, 4.628, 0.0], [-7.537, 0.0, 0.0], [0.0, 0.0, 28.694]], "symbols": ["Ge", "Ge", "Se", "Se", "Ge", "Ge", "Se", "Se", "W", "W", "Si", "Si", "Si", "Si", "W", "W", "Si", "Si", "Si", "Si", "W", "W", "Si", "Si", "Si", "Si", "W", "W", "Si", "Si", "Si", "Si", "W", "W", "Si", "Si", "Si", "Si"], "positions_A": [[-4.681, -0.315, 18.926], [-2.718, 1.879, 21.316], [-4.576, 0.192, 21.522], [-2.838, 2.576, 18.719], [-0.586, -0.616, 18.518], [0.97, 1.804, 21.694], [-0.879, 0.181, 20.968], [1.191, 2.424, 19.274], [-0.026, -0.023, 16.114], [-3.727, 2.334, 16.125], [-5.004, 0.024, 16.262], [-1.192, 2.277, 16.122], [-2.543, 4.655, 16.106], [-6.284, 2.285, 16.199], [-7.537, 2.314, 13.859], [-3.768, 0.0, 13.859], [-5.014, 2.314, 13.897], [-1.245, 0.0, 13.897], [-2.523, 2.314, 13.897], [-6.291, 0.0, 13.897], [0.0, 0.0, 11.618], [-3.768, 2.314, 11.618], [-5.014, 4.628, 11.599], [-1.245, 2.314, 11.599], [-2.523, 0.0, 11.599], [-6.291, 2.314, 11.599], [0.0, 2.314, 9.371], [-3.768, 0.0, 9.371], [-5.014, 2.314, 9.312], [-1.245, 0.0, 9.312], [-2.523, 2.314, 9.312], [-6.291, 0.0, 9.312], [0.0, 0.0, 7.158], [-3.768, 2.314, 7.158], [-5.014, 0.0, 7.0], [-1.245, 2.314, 7.0], [-2.523, 0.0, 7.0], [-6.291, 2.314, 7.0]]}, "structure_after_dft": {"cell_A": [[0.0, 4.628, 0.0], [-7.537, 0.0, 0.0], [0.0, 0.0, 28.694]], "symbols": ["Ge", "Ge", "Se", "Se", "Ge", "Ge", "Se", "Se", "W", "W", "Si", "Si", "Si", "Si", "W", "W", "Si", "Si", "Si", "Si", "W", "W", "Si", "Si", "Si", "Si", "W", "W", "Si", "Si", "Si", "Si", "W", "W", "Si", "Si", "Si", "Si"], "positions_A": [[-4.689, -0.425, 18.871], [-2.72, 1.868, 21.289], [-4.582, 0.18, 21.484], [-2.801, 2.539, 18.69], [-0.536, -0.59, 18.534], [0.998, 1.79, 21.682], [-0.876, 0.146, 20.986], [1.171, 2.363, 19.248], [-0.021, -0.031, 16.113], [-3.726, 2.335, 16.131], [-4.996, 0.025, 16.333], [-1.198, 2.279, 16.122], [-2.544, 4.652, 16.099], [-6.285, 2.275, 16.207], [-7.537, 2.314, 13.871], [-3.768, 0.0, 13.871], [-5.014, 2.314, 13.897], [-1.245, 0.0, 13.897], [-2.523, 2.314, 13.897], [-6.291, 0.0, 13.897], [0.0, 0.0, 11.61], [-3.768, 2.314, 11.61], [-5.014, 4.628, 11.607], [-1.245, 2.314, 11.607], [-2.523, 0.0, 11.607], [-6.291, 2.314, 11.607], [0.0, 2.314, 9.349], [-3.768, 0.0, 9.349], [-5.014, 2.314, 9.318], [-1.245, 0.0, 9.318], [-2.523, 2.314, 9.318], [-6.291, 0.0, 9.318], [0.0, 0.0, 7.152], [-3.768, 2.314, 7.152], [-5.014, 0.0, 7.025], [-1.245, 2.314, 7.025], [-2.523, 0.0, 7.025], [-6.291, 2.314, 7.025]]}}], "notes_on_the_results": {"notes": ["in the first cell, the atoms of the sheet's lowest plane lie from 2.37 to 3.08 Å over the contact's top plane, and the barriers are means over places that differ by up to 0.06 eV", "in the second cell, the atoms of the sheet's lowest plane lie from 2.37 to 3.08 Å over the contact's top plane, and the barriers are means over places that differ by up to 0.05 eV", "the sheet is chemically bound, by over 1 J/m², so mixed states may lie in its gap, and the barriers only say where the free sheet's edges would lie"]}, "run_times": ["starting structure from the learned potential PET-MAD, 2 runs (32 to 38 atoms): 27 to 36 s each on 16 vCPUs (AMD EPYC).", "r²SCAN+rVV10 relaxation in our DFT code, 2 runs (32 to 38 atoms): 98 to 102 s each on 16 vCPUs (AMD EPYC).", "r²SCAN+rVV10 single point in our DFT code, 2 runs (32 to 38 atoms): 87 to 94 s each on 16 vCPUs (AMD EPYC).", "r²SCAN+rVV10 single points on the whole and its two parts in our DFT code, 2 runs (32 to 38 atoms): 51 to 106 s each on 16 vCPUs (AMD EPYC, Intel Xeon)."]}